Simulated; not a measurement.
{"formula": "Zr2Ni", "space_group": "I4/mcm", "property": "the elastic constants, and the bulk, shear and Young's moduli", "method": {"name": "small strains, starting from the crystal as relaxed in r²SCAN", "program": "VASP 6.6.1", "run_in": "r²SCAN", "as_run": ["VASP strained the relaxed crystal, in r²SCAN."], "in_general": "The cell is strained slightly along each independent direction, its atoms are relaxed, and the elastic constants are read from the stresses, in the ground state's own method and magnetic order. The moduli are Hill's means for a dense polycrystal at 0 K. They say how a perfect crystal gives at first, and nothing of when it yields or breaks. Our DFT code, VASP or ABINIT gives the forces and stresses, and our own scripts fit the constants to them. Outside our DFT code they also relax the atoms, and they correct VASP's stress for its cutoff."}, "notes": ["VASP strained the relaxed crystal, in r²SCAN."], "caution": "Some of these results are doubtful; see the notes after them.", "structure": {"cell": {"a": 6.475, "c": 5.239}, "sites": [["Zr", "8h", 0.1641, 0.6641, 0], ["Ni", "4a", 0, 0, 0.25]], "relaxed_in": "r²SCAN", "starting_structure": "a measured one from the Crystallography Open Database"}, "values": {"bulk_modulus_in_GPa": 123, "shear_modulus_in_GPa": 17, "Young's_modulus_in_GPa": 50}, "notes_on_the_results": {"notes": ["Elastic constants in GPa (atoms relaxed under strains of about 2%, x along a and y in the plane of a and b): C₁₁ = 165, C₁₂ = 136, C₁₃ = 88.8, C₃₃ = 161, C₄₄ = 24.3, C₆₆ = 4.4.", "A polycrystal, by Hill's mean: bulk modulus 123 GPa, shear modulus 17.4 GPa, Young's modulus 49.9 GPa, Poisson's ratio 0.43. The crystal is so anisotropic that the mean is only a rough guide, since Reuss's and Voigt's bounds put the shear modulus between 12.5 and 22.4 GPa."]}, "run_times": {"this_calculation": ["The learned potential PET-OMat, finite-difference Hessian to precondition DFT's relaxation, 4 runs (6 atoms): 14 to 17 s each on 4 vCPUs (AMD EPYC), summing to 62 s.", "VASP, r²SCAN relaxation in a fixed cell for the elastic constants, 4 runs (6 atoms, 13×13×13 k-mesh, 3 steps): 14 to 29 min each on 32 vCPUs, summing to 81 min.", "Together these used 43 vCPU-hours."]}}